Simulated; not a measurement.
{"formula": "Sr2Au2SbAs", "space_group": "P-6m2", "property": "Mössbauer parameters", "of": {"nucleus": "197Au"}, "method": {"name": "r²SCAN+rVV10", "program": "dft", "known_error": "Those of linear gold(I) were 11 to 38% too small, and those of square-planar gold(III) up to 1.9 mm/s off, most of all where the measured one is near zero."}, "notes": ["Spin–orbit coupling is left out, which can move the gradients at and beside Au and Sb. In our tests it moved some heavy elements' by next to nothing, and Bi's in Bi₂Se₃ by over half.", "The line was fitted to shifts from −1.47 to +2.45 mm/s, so one outside that range may be further off."], "structure": {"cell": {"a": 4.594, "c": 8.553}, "sites": [["Sr", "2g", 0, 0, 0.2403], ["Au", "1c", "1/3", "2/3", 0], ["Au", "1f", "2/3", "1/3", 0.5], ["Sb", "1d", "1/3", "2/3", 0.5], ["As", "1e", "2/3", "1/3", 0]], "relaxed_in": "r²SCAN+rVV10", "starting_structure": "a calculated one from the Open Quantum Materials Database"}, "values": {"sites": {"Au1": {"isomer_shift_mm_per_s": null, "quadrupole_splitting_mm_per_s": 4.05, "Vzz_1e21_V_per_m2": 38.1, "asymmetry": 0, "Vzz_axis": "along c"}, "Au2": {"isomer_shift_mm_per_s": null, "quadrupole_splitting_mm_per_s": 4.83, "Vzz_1e21_V_per_m2": 45.6, "asymmetry": 0, "Vzz_axis": "along c"}}}, "ground_state": {"method": "r²SCAN+rVV10", "program": "dft", "energy_above_hull_meV_per_atom": 18, "magnetic_order": "none"}, "notes_on_the_results": {"notes": ["The parameters are for atoms at rest. Velocities are for the γ ray of 77.3 keV. The splitting has the sign of eQVzz, for the ground level's tabulated quadrupole moment Q of +547 mb (Stone, IAEA, INDC(NDS)-0833, 2021). A site's number counts its element's sites in the structure's order.", "At Au1 the isomer shift comes out as +3.01 mm/s.", "At Au2 the isomer shift comes out as +3.30 mm/s.", "By Löwdin's projections in the DFT code, Au1's d orbitals hold 9.66 electrons, and dxy + dx²−y² − (dxz + dyz)/2 − dz² is −0.06, with z along the axis of Vzz; Au2's d orbitals hold 9.68 electrons, and dxy + dx²−y² − (dxz + dyz)/2 − dz² is −0.05, with z along the axis of Vzz. These counts move charge from anions to cations, so they compare only between sites with like neighbours, and to about 0.03 electron. A positive imbalance makes Vzz more positive, but uneven p orbitals, which aren't counted, often outweigh it.", "The isomer shift is against a source in Pt, from the density at the nucleus by a straight line that is fitted to the measured shifts of 12 sites. It misses those by nearly a fifth of their range, so the shift isn't given as a value."]}, "run_times": {"this_property": ["r²SCAN+rVV10 single point with electric field gradients (6 atoms, 3,240 k-points): 53 s on 4 vCPUs (Intel Xeon).", "r²SCAN+rVV10 single point with electric field gradients on a coarser k-mesh as a check (6 atoms, 1,568 k-points): 43 s on 4 vCPUs (Intel Xeon).", "r²SCAN+rVV10 single point (6 atoms, 726 k-points): 26 s on 4 vCPUs (AMD EPYC).", "Together these used 8.1 vCPU-minutes."]}}